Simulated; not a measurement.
{"formula": "Mg2Ga2Te5", "space_group": "P-3m1", "property": "band gap", "method": {"name": "HSE06, without phonons or spin–orbit coupling, but for the values that name the coupling", "program": "dft"}, "notes": ["HSE06's band edges were sought on its k-mesh, at points where the ground state's bands lie at or near their edges, and where its own levels pointed to a narrower gap. So a place that symmetry doesn't fix is usually taken from those bands, and is only rough.", "The change that spin–orbit coupling makes to the gap is from HSE06 made self-consistent with it.", "In our tests on 16 gaps under 4 eV, HSE06 with the coupling was 0.2 eV narrower than measured on average, and it can be 1 eV narrower in an ionic crystal.", "Coordinates of k are in the reciprocal axes of the conventional cell.", "The remaining notes are on the crystal's structure and ground state.", "The ground state's two gaps alone don't show whether spin–orbit coupling has inverted the bands."], "structure": {"cell": {"a": 4.216, "c": 17.342}, "sites": [["Mg", "2d", "1/3", "2/3", 0.1], ["Ga", "2d", "1/3", "2/3", 0.6683], ["Te", "1a", 0, 0, 0], ["Te", "2d", "1/3", "2/3", 0.3998], ["Te", "2d", "1/3", "2/3", 0.814]], "relaxed_in": "r²SCAN+rVV10", "starting_structure": "a calculated one, made by putting other elements into a structure from the Materials Project or the Crystallography Open Database and relaxing it with the learned potential PET-OMat"}, "values": {"band_gap_eV": 0.76, "gap_type": "indirect, but nearly direct", "valence_top_at": "near k = (0.08, 0, 0.22)", "conduction_bottom_at": "Γ", "least_direct_gap_eV": 0.77, "least_direct_gap_at": "Γ", "band_gap_with_spin_orbit_eV": 0.49, "gap_type_with_spin_orbit": "direct, or nearly so", "least_direct_gap_with_spin_orbit_eV": 0.49}, "ground_state": {"method": "r²SCAN+rVV10", "program": "dft", "energy_above_hull_meV_per_atom": 26, "band_gap_eV": 0.44, "band_gap_with_spin_orbit_eV": 0.2, "magnetic_order": "none"}, "notes_on_the_results": {"notes": ["At their nearest, the two edges' k-points lie 0.16 Å⁻¹ apart."], "on_the_method": {"known_error": "In our tests on 27 semiconductors to which it gave under 1 eV, HSE06 missed the measured gap by 0.2 eV on average."}}, "run_times": {"this_property": ["HSE06 single point with band energies, 2 runs (9 atoms, bands at 3 k-points): 22 s (36 k-points) and 47 s (98 k-points) on 16 vCPUs (AMD EPYC).", "HSE06+SOC single point with band energies, 2 runs (9 atoms, 36 k-points): 1.7 min (bands at 1 k-point) and 2.0 min (bands at 3 k-points) on 32 vCPUs (AMD EPYC).", "Together these used 2.3 vCPU-hours."]}}